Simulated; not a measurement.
{"what": "Modifying a surface, as before an etch: NH₂ replaced by Br, on AlN(0001), with NH₂ on three in four of the top Al atoms and NH₃ on the rest", "coverage": "6 exchanges in the cell, which is 6.0 per nm², or 1/2 for each (1×1) cell of the unreconstructed face", "series": "The coverage changes, through 1, 3, 6 and 9 in the cell.", "method": "Plane-wave PAW DFT in our DFT code, with a smooth cutoff centred on 570 eV, a Γ-centred 2×2 mesh, a dipole correction, and Gaussian smearing of 0.02 eV, extrapolated to zero. Slabs and gases were relaxed in r²SCAN+rVV10. RPBE, rev-vdW-DF2 and HSE06 are single points on the r²SCAN+rVV10 structures and lattice, and of those only rev-vdW-DF2 has dispersion. The cell keeps the untreated lattice, so a modified layer can be strained. Energies have no zero-point, thermal or spin–orbit terms, and none is a barrier. Each slab's energy had a search for lower electronic states, spin-polarised ones included (a lighter one in HSE06). Each gas is the lowest of a few shapes, in each functional's own lowest spin, which needn't be the measured ground state.", "starting_surface": "Al₄₈H₃₆N₆₀, over 100.1 Å². The slab was cut from the bulk crystal, with 4 bilayers, and H on three in four of the back's N atoms, which fills its bands. The lowest 2 bilayers and those H are held. The best arrangements from annealing with the learned potential PET-MAD-S were at most 0.01 eV lower in DFT. The slab is undoped, so the field of the crystal's spontaneous polarisation isn't screened by carriers. Its lowest empty level lies at its back, which narrows its gap and can take an adsorbate's electron.", "search": "Basin hopping with short anneals, on the learned potentials PET-MAD-XS and PET-MAD-S (1.6), which have no spin, tried 9,431 structures, with the added atoms on the surface, in its bonds and beneath it. From the lowest, 200 more were tried on another learned potential. The lowest structures on like materials, at a neighbouring coverage (after a further search) and with other added elements were also tried here, first on a learned potential. The structure shown was missed by this coverage's own search, and made from the lowest on a material with other elements of the same groups. The surface's own atoms could move, but none was added or lost beyond the exchange, which fixes only the net composition. A structure didn't count if a molecule had come off (but for a hydride that hydrogen bonds hold), if two like added atoms had bonded, if one lay among the held atoms, or if it stood over 6 Å above the starting top. DFT calculated 21 of them and relaxed 21, with PET-MAD-S choosing the optimiser's steps. The lowest in this cell needn't be the real surface's form, nor one that it can reach.", "known_errors": "This surface's values haven't been checked against measurements. On elemental metals, r²SCAN+rVV10 overbound 14 measured adatoms by a mean 12% of their bonds (0.41 eV), and RPBE erred by 5%. Against nine measured enthalpies of reactions among main-group gases, the bare electronic energies were off by a mean 2% (0.16 eV) in r²SCAN+rVV10, 8% in RPBE, 5% in rev-vdW-DF2 and 2% in HSE06. Against four of tungsten's fluorides, which also lack spin–orbit coupling, r²SCAN+rVV10 overbound by a mean 7% (0.9 eV). Removal energies haven't been checked against measurements, and aren't etch rates. They can jump by several eV between coverages, with how well the hole heals. Of about 1,600 whose remaining atoms another calculation also reached, a fifth were over 10% lower with the rest in its lowest known form. RPBE's removal energies can be far below the others'. In one test each on Si, TiN and HfO₂, relaxing the slabs in RPBE at its own volume raised them by 1, 5 and 19% (up to 0.65 eV), which closed under a fifth of that difference. A second search, twice as hard and from another seed, ended over 0.05 eV a cell above or below the first in 3 of 78 plain overlayers, and in 33 of 76 rebuilt layers. Those 33 differed by a median 3% of the mean reaction energy (0.04 eV), and four by over 10%. On the same structures and one k-point, VASP differed from our DFT code by a mean 0.7% in both 173 reaction energies (0.01 eV) and 100 removal energies (0.03 eV). Lower structures can still have been missed. A rebuilt layer's shift of levels depends on the structure that its search ended in, which all the methods share. In 76 such layers a second search moved it by a mean 22% (0.24 eV) in r²SCAN+rVV10, and by up to 2 eV, with a change of sign. It moved 78 plain overlayers' shifts by a mean 4%, and seven of those by 0.05 to 0.5 eV.", "lowest_structure_in_r²SCAN+rVV10": "Back bonds broken in the cell, besides those of the atoms that were exchanged: 3. Added atoms that lie beneath a neighbour: 0. Atoms other than H, N, O, S and halogens that lie over 1.2 Å from the starting places that they best match: 1 Al (up to 5.7 Å; 1 lifted by over 1.5 Å, and at most 2.8). New bonds to the starting surface's terminal groups aren't counted, though those can take part. The starting surface had 2 NH₃ more.", "reaction_energies_eV (negative is downhill)": [{"reaction": "NH₂(surface) + HBr(g) → Br(surface) + NH₃(g)", "mean_from_the_starting_surface": {"r²SCAN+rVV10": -0.7, "RPBE": -0.66, "rev-vdW-DF2": -0.65, "HSE06": -0.71}, "methods_on_its_sign": "they agree", "mean_from_3_to_6_in_the_cell": {"r²SCAN+rVV10": -0.52, "RPBE": -0.35, "rev-vdW-DF2": -0.46, "HSE06": -0.47}}, {"reaction": "NH₂(surface) + 1/2 Br₂(g) → Br(surface) + 1/2 N₂(g) + H₂(g)", "mean_from_the_starting_surface": {"r²SCAN+rVV10": -0.23, "RPBE": -0.33, "rev-vdW-DF2": -0.25, "HSE06": -0.14}, "methods_on_its_sign": "they agree"}], "taking_off_an_atom": {"about": "The energy to take one atom of the surface into the gas, alone or with ligands from within 5 Å. PET-MAD-S ranked up to 12 unlike atoms that have enough within that reach, mostly with only their own and the nearest others, and DFT relaxed what the easiest of those left behind. That had no further search, so each value is an upper bound on its reaction's energy in this cell. A lone atom was taken from a modified site. Bonds and moves are net changes, since a like atom can drop into the hole. Only these products were tried.", "from_this_surface": [{"leaves_as": "AlBr₃(g)", "its_unpaired_electrons_in_r²SCAN+rVV10": 0, "energy_eV": {"r²SCAN+rVV10": 4.41, "RPBE": 1.78, "rev-vdW-DF2": 3.85, "HSE06": 3.44}, "methods_on_the_sign": "they agree", "bonds_cut": {"Al–N": 3, "Al–Br": 2}, "net_bonds_gained_by_the_rest": {"Al–Br": 1, "Al–N": 1}, "its_ligands": "It had 1 of its 3 ligands, and took 2 from other atoms.", "atoms_tried": 8, "largest_move_of_the_rest_Å": 2.12, "with_the_rest_in_its_lowest_known_form": {"about": "Another calculation reached a lower structure of the remaining atoms, by taking AlBr₃ off the surface with NH₂ replaced by Br (6 in the cell), in another structure of that surface. Getting there from this one may take several hops, which weren't calculated.", "energy_eV": {"r²SCAN+rVV10": 4.12, "RPBE": 1.41, "rev-vdW-DF2": 3.56, "HSE06": 3.14}}}]}, "the_modified_layer": {"about": "All in r²SCAN+rVV10, as means over each group. For the surface's own atoms, two numbers are the values before and after the modification. Bonds are judged by distance. A back bond joins two of the starting surface's atoms, other than H and terminal groups, and counts as broken once it's 25% longer or another atom has gone into it. ICOHP (more negative for a stronger covalent bond, and not a bond energy) and the bond order ICOBI come from our DFT code's own, still provisional projection, and compare only between bonds of the same elements. Bader's charges are left out where their basins are in doubt. Löwdin's depend on the projection, and show only trends.", "added_atoms": [{"atoms": "6 Br, bonded to 1 Al", "height_over_those_Å": 2.32, "Bader_charge_e": -0.79, "Löwdin_charge_e": -0.26, "Br–Al": {"length_Å": 2.335, "range_Å": [2.26, 2.41], "ICOHP_eV": -6.14, "ICOBI": 0.8}}], "lowest_and_highest_added_atom_over_the_starting_top_Å": [-0.13, 2.48], "mean_distance_to_the_nearest_like_added_atom_Å": {"Br": 3.44}, "the_surface's_atoms": [{"atoms": "5 Al, bonded to 1 Br of the added atoms", "rise_Å": 0.02, "Bader_charge_e": [2.5, 2.47], "change_of_Löwdin_charge_e": -0.11, "back_bonds_an_atom": {"before": 3.0, "kept": 3.0}, "kept_back_bonds": {"to": "N", "length_Å": [1.893, 1.883], "ICOHP_eV": [-5.62, -5.57], "ICOBI": [0.609, 0.62]}}, {"atoms": "1 lifted Al, bonded to 1 Br of the added atoms", "rise_Å": 2.76, "Bader_charge_e": [2.5, 2.48], "change_of_Löwdin_charge_e": -0.08, "back_bonds_an_atom": {"before": 3.0, "kept": 0.0, "broken": 3.0}}], "broken_back_bonds_in_the_cell": 3}, "levels_eV": {"about": "The edges are the highest filled and lowest empty levels on the mesh, from the vacuum over the top face. The whole slab's are often states of its untreated back, so the upper half's take only levels with a third or more of their weight above about the starting slab's middle, and can jump by 1 eV or more as a level crosses that share. They are a thin slab's, which may be surface states, and aren't the bulk's ionisation energy or electron affinity.", "edges": {"r²SCAN+rVV10": {"before": {"whole_slab": [-5.17, -2.33], "upper_half": [-5.17, -0.79]}, "after": {"whole_slab": [-6.69, -4.53], "upper_half": [-6.69, -2.64]}}, "HSE06": {"before": {"whole_slab": [-5.81, -2.39], "upper_half": [-5.81, -0.76]}, "after": {"whole_slab": [-7.25, -4.62], "upper_half": [-7.25, "none near the gap"]}}}, "rise_of_the_vacuum_level_over_the_held_atoms'_potential": {"r²SCAN+rVV10": 2.2, "RPBE": 2.11, "rev-vdW-DF2": 2.08, "HSE06": 2.23}}, "other_structures": {"others_that_r²SCAN+rVV10_relaxed_to_within_0.01_to_0.2_eV_a_cell": 0, "some_with_other_sites_or_bonds (which needn't be the next lowest)": [{"r²SCAN+rVV10_energy_above_this_one_eV_a_cell": 1.32, "added_atoms": "6 Br bonded to 1 Al. Broken bonds of the surface's own: 0."}]}, "structure": {"about": "Relaxed in r²SCAN+rVV10, in Cartesian Å, and without its 81 deepest atoms.", "cell": [[10.752, 0.0, 0.0], [-5.376, 9.311, 0.0], [0.0, 0.0, 31.0]], "added": ["Br 2.84 1.73 15.99", "Br 4.45 4.39 13.44", "Br -0.90 4.70 13.42", "Br 9.90 1.14 13.41", "Br 6.88 6.50 13.39", "Br 2.08 6.50 13.38"], "others": ["Al 2.84 1.76 13.73", "H 6.68 3.62 13.45", "H -4.23 9.31 13.38", "H -1.60 7.40 13.38", "H 2.51 9.08 13.38", "H 8.12 2.93 13.34", "H 0.88 9.01 13.32", "H 1.92 3.98 13.32", "H 5.25 1.91 13.29", "H -0.03 7.37 13.27", "H -2.73 8.76 13.25", "H 0.79 2.84 13.21", "H 7.04 1.19 13.14", "H 4.59 0.38 13.07", "N 2.04 0.21 12.95", "N 7.19 2.92 12.94", "N 1.75 3.05 12.93", "N 7.07 0.16 12.92", "N -0.83 7.88 12.91", "N 4.46 1.40 12.89", "Al 7.19 3.08 11.11", "Al 7.15 6.21 11.10", "Al 4.50 4.61 11.10", "Al -0.92 4.66 11.09", "Al 1.76 6.24 11.07", "Al -0.90 7.76 11.07", "Al 1.85 0.07 11.06", "Al 1.77 3.12 11.03", "Al 9.83 1.47 11.03", "Al 4.50 1.55 11.00", "Al 7.19 0.01 11.00", "H 3.90 6.99 10.80", "H 5.43 7.95 10.78", "N 6.27 4.66 10.49", "N -1.77 3.10 10.49", "N 0.88 4.68 10.48", "N -1.82 6.20 10.47", "N 0.89 1.56 10.46", "N 3.57 3.10 10.45", "N 3.54 6.10 10.45", "N 0.89 7.76 10.45", "N -4.37 7.81 10.43", "N 6.26 1.57 10.42", "N 3.60 0.00 10.42", "N 8.91 0.05 10.41"]}, "beyond_DFT": {"method": "The RPA is exact exchange and the random-phase approximation's correlation on PBEsol's orbitals, in our DFT code, as single points without spin on the r²SCAN+rVV10 structures, and rSE adds renormalised single excitations. The slabs have one shifted k-point, or 2×2 where that needed a large correction, and 10 Å or more of vacuum, and the response a cutoff of 200 eV, with our DFT code's own corrections for the mesh and that cutoff. A 2×2 mesh moved three such energies by at most 2%, and six with large corrections by 1 to 22% (about 0.02 eV at most). 400 eV moved three on Si(100) by about 1%. These values haven't been checked against measurements.", "k_mesh": "1×1", "reaction": "NH₂(surface) + HBr(g) → Br(surface) + NH₃(g)", "mean_from_the_starting_surface_eV": {"RPA": -0.74, "RPA+rSE": -0.69}}, "run_times": ["r²SCAN+rVV10 relaxation of the starting surface in our DFT code, with other functionals' single points (144 atoms): 1,039 s on 16 vCPUs (Intel Xeon).", "r²SCAN+rVV10 relaxations of a gas in our DFT code, with other functionals' single points, 6 runs (2 to 4 atoms): 29 to 321 s each on 8 vCPUs (AMD EPYC).", "r²SCAN+rVV10 relaxations with the treatment undone, in our DFT code (144 atoms): 505 s on 16 vCPUs (AMD EPYC 9755).", "HSE06 single points in our DFT code, from r²SCAN+rVV10's states (144 atoms): 499 s on 32 vCPUs (Intel Xeon).", "basin hopping on the learned potentials PET-MAD-XS and PET-MAD-S (1.6), 3 runs (132 atoms): 3,893 to 5,064 s each on 16 vCPUs (AMD EPYC, Intel Xeon).", "random changes to structures, with no calculation: 7 s on 4 vCPUs (AMD EPYC).", "relaxations with a learned potential, and not DFT, 5 runs (132 atoms): 1 to 23 s each on one shared H100.", "r²SCAN+rVV10 relaxations of a coverage's candidates in our DFT code, with other functionals' single points, 2 runs (132 atoms): 516 to 2,334 s each on 16 vCPUs (AMD EPYC 9755, Intel Xeon).", "r²SCAN+rVV10 relaxations of the surfaces that products leave behind, in our DFT code, with other functionals' single points (128 atoms): 582 s on 16 vCPUs (Intel Xeon 6975P-C).", "HSE06 single points in our DFT code, from r²SCAN+rVV10's states (132 atoms): 44 s on one H100.", "the RPA on PBEsol's orbitals, in our DFT code, 2 runs (132 to 144 atoms): 44 to 45 s each on one H100.", "the RPA on PBEsol's orbitals, in our DFT code, 2 runs (2 to 4 atoms): 11 to 13 s each on one H200."]}